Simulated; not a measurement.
{"formula": "BaMnSiSe4", "space_group": "P2_1/m", "property": "band gap and magnetic moments under pressure", "method": {"name": "r²SCAN+rVV10, from cells of slightly less and more volume with the shape and atoms relaxed, at 0 K", "program": "dft", "known_error": "In our tests of r²SCAN on nine mostly stiff crystals without moments, the gap's dE/d ln V was on average 1.0 eV from the measured one and its dE/dP 7 meV per GPa, though a soft crystal's error per GPa can be many times that, and those tests say nothing of a magnet's slopes."}, "notes": ["The remaining notes are on the crystal's structure and ground state.", "Without a U, the gap in r²SCAN+rVV10 of a compound with moments on an open d shell can be several times too narrow.", "r²SCAN+rVV10 can choose the wrong magnetic order, or give one to a crystal that really has none."], "caution": "Some of these results are doubtful; see the notes after them.", "values": {"gap_slope_with_pressure_meV_per_GPa": 22.7, "gap_slope_with_log_volume_eV": -0.79, "least_direct_gap_slope_with_log_volume_eV": -0.26, "log_moment_slope_with_log_volume": 0.07, "hydrostatic_bulk_modulus_GPa": 34.8}, "structure": {"cell": {"a": 6.25, "b": 7.084, "c": 8.663, "beta": 105.61}, "sites": [["Ba", "2e", 0.2371, 0.25, 0.0638], ["Mn", "2e", 0.1671, 0.25, 0.5134], ["Si", "2e", 0.7814, 0.25, 0.6826], ["Se", "2e", 0.5327, 0.25, 0.4423], ["Se", "2e", 0.6613, 0.25, 0.9049], ["Se", "4f", 0.034, 0.0071, 0.7115]], "relaxed_in": "r²SCAN+rVV10", "starting_structure": "a calculated one from the Alexandria database"}, "ground_state": {"method": "r²SCAN+rVV10", "program": "dft", "energy_above_hull_meV_per_atom": 69, "band_gap_eV": 1.74, "magnetic_order": "antiferromagnetic"}, "notes_on_the_results": {"notes": ["With 2% less and more volume (steps of 0.02 in ln V), and the shape and atoms relaxed, in the same magnetic order, the pressure changes by +0.73 and −0.66 GPa, which is a bulk modulus of 34.8 GPa. Each 1% of volume changes a by 0.37%, b by 0.39% and c by 0.20%, and the angles too.", "The r²SCAN+rVV10 gap changes by +15 meV when squeezed and by −16 meV when stretched, so dE/d ln V is −0.79 eV and dE/dP is 22.7 meV per GPa.", "The least direct gap changes by +2 meV when squeezed and by −9 meV when stretched, so its dE/d ln V is −0.26 eV and its dE/dP is 7.5 meV per GPa. The two sides differ, so that slope is rough.", "The integral of the spin density's size, which is 0.70 μB per atom, changes by −0.13% when squeezed and by +0.13% when stretched, so d ln m/d ln V is 0.07.", "A slope of under 1 eV in the volume is within the method's error, so even its sign is unsure."]}, "run_times": {"this_property": ["r²SCAN+rVV10 relaxation in a fixed cell, 9 runs (28 atoms, 60 k-points, spin-polarised): from 80 s (4 steps) to 1.9 min (5 steps) on 16 vCPUs (AMD EPYC), summing to 15 min.", "r²SCAN+rVV10 single point with band energies, 3 runs (28 atoms, 60 k-points, bands at 65 k-points, spin-polarised): 81 s to 1.7 min each on 16 vCPUs (AMD EPYC), summing to 4.8 min.", "Together these used 5.3 vCPU-hours."]}}